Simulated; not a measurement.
{"formula": "Ag2Au3In", "space_group": "Pmmn", "property": "orbital make-up of the electronic states", "method": {"name": "r²SCAN, with Löwdin's projections of the states", "program": "our DFT code", "known_error": "In our tests on 61 crystals, our DFT code and VASP agreed within 0.05 eV on a centre and 1 point on a share nine times in ten, but another choice of orbitals often changes a share by 10 to 60% of itself, and typically moves a centre by 0.1 eV, or by 0.3 for an early metal's d and 0.7 for a metal's p."}, "notes": ["Our DFT code projects the states on free atoms' orbitals, made orthogonal by Löwdin's method, and our own script averages over energy, so counts and shares are approximate.", "A shell's centre is the mean energy of the middle 80% of its filled states, over all its element's atoms, and its marks are the means around their 10% and 90% points. Its count includes its share of the bonds, so a formally empty shell has one too.", "Energies are from the Fermi level, and states are counted down to −12 eV, or −17 for In 5s and In 5p. A shell may have gaps between its marks, so its centre is a mean and needn't be a level. Weight in a distant band can pull a mark far out, and the centre too.", "Densities of states are of both spins, and are converged to about 5%, except beside narrow peaks and in dips. Those at the Fermi level are averaged over about 0.1 eV, so beside a steep edge they take in its tail.", "These states are calculated without spin–orbit coupling, which would split Au 5d and In 5p."], "caution": "Some of these results are doubtful; see the notes after them.", "values": {"filled_shells": {"Ag 4d": {"electrons_per_atom": 9.8, "centre_eV": -4.99, "lower_mark_eV": -6.3, "upper_mark_eV": -3.5}, "Au 5d": {"electrons_per_atom": 9.7, "centre_eV": -4.51, "lower_mark_eV": -6.3, "upper_mark_eV": -2.8}, "In 5s": {"electrons_per_atom": 1.4, "centre_eV": -6.07, "lower_mark_eV": -8.8, "upper_mark_eV": -1.0}, "In 5p": {"electrons_per_atom": 2.6, "centre_eV": -3.78, "lower_mark_eV": -7.0, "upper_mark_eV": -0.5}}, "states_at_the_fermi_level_per_eV_per_atom": 0.28, "mean_states_per_eV_per_atom_in_ranges_from_the_fermi_level": {"−1.5 to 0 eV": 0.3, "−0.3 to 0 eV": 0.27, "0 to 0.3 eV": 0.27, "0 to 1.5 eV": 0.27}, "shares_at_the_fermi_level_percent": {"In 5p": 29, "Au 5d": 15, "In 5s": 7, "Ag 4d": 5, "the rest": 44}, "states_at_the_fermi_level_per_eV_per_atom_of_its_element": {"Ag 4d": 0.046, "Au 5d": 0.082, "In 5s": 0.12, "In 5p": 0.49}}, "structure": {"origin_choice": 2, "cell": {"a": 4.816, "b": 8.74, "c": 5.136}, "sites": [["Ag", "4e", 0.25, 0.0835, 0.0963], ["Au", "2a", 0.25, 0.25, 0.601], ["Au", "4e", 0.25, 0.5819, 0.5928], ["In", "2b", 0.25, 0.75, 0.0904]], "relaxed_in": "r²SCAN", "starting_structure": "a calculated one from the Alexandria database"}, "ground_state": {"method": "r²SCAN", "program": "our DFT code", "energy_above_hull_meV_per_atom": 48, "magnetic_order": "none"}, "notes_on_the_results": {"notes": ["Within 1.5 eV of the Fermi level the density of states, per eV and atom and averaged over about 0.1 eV, is highest (0.32) at −1.15 eV. Within 1.5 eV of the Fermi level it is lowest (0.24) at the upper end of that range.", "The rest of the states lies in shells that aren't named, such as most elements' outer s, or in no orbital, as between the atoms. At the Fermi level it is so large that the named shells are a poor description. Most metals' empty p shells aren't projected on, so their neighbours' counts and shares take in part of that weight.", "The remaining notes are on the crystal's structure and ground state.", "Another structure of this formula, one from Alexandria in space group P2/m, lies 6 meV per atom below the crystal."]}, "run_times": {"this_property": ["Our DFT code, r²SCAN single point with density of states (12 atoms, 224 k-points, 1,456-point k-mesh for the density of states): 95 s on 16 vCPUs (Intel Xeon)."]}}